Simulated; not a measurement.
{"formula": "TiCl4", "space_group": "P2_1/c", "property": "relaxed structure and ground state", "method": {"name": "revPBE", "program": "dft", "in_general": "The crystal is relaxed with density functional theory in a plane-wave PAW code, using revPBE, a GGA functional, with spin. DFT starts from a learned potential's guess (PET-MAD or PET-OMat) where that lies near the starting structure, and from the starting structure too where the guess goes far. A few collinear magnetic orders are tried wherever a moment survives, and the relaxation keeps the starting symmetry unless such an order lowers it. All this is at 0 K, for perfectly ordered crystals, without zero-point energy, spin–orbit coupling, a Hubbard U or long-range dispersion forces."}, "caution": "Some of these results are doubtful; see the notes after them.", "values": {"volume_Å3_per_atom": 63.56, "density_g_per_cm3": 0.99, "formation_energy_eV_per_atom": -1.653, "band_gap_eV": 3.56, "least_direct_gap_eV": 3.56, "magnetic_order": "none"}, "structure": {"cell": {"a": 12.644, "b": 8.103, "c": 12.761, "beta": 103.53}, "sites": [["Ti", "4e", 0.2458, 0.0507, 0.3322], ["Cl", "4e", 0.1091, 0.04, 0.1901], ["Cl", "4e", 0.1957, 0.5548, -0.0285], ["Cl", "4e", 0.2952, 0.1915, 0.8663], ["Cl", "4e", 0.3832, 0.591, 0.8011]], "relaxed_in": "revPBE", "starting_structure": "a measured one from the Crystallography Open Database", "before_relaxation": {"space_group": "P2_1/c", "cell": {"a": 9.67, "b": 6.474, "c": 9.682, "beta": 102.17}, "sites": [["Ti", "4e", 0.2491, 0.0767, 0.3667], ["Cl", "4e", 0.0686, 0.0749, 0.1911], ["Cl", "4e", 0.1932, 0.5797, 0.0447], ["Cl", "4e", 0.3102, 0.1077, 0.9235], ["Cl", "4e", 0.4228, 0.5833, 0.8043]]}}, "measured": ["Measured at 150 K: a = 9.670 Å, b = 6.474 Å, c = 9.682 Å and β = 102.17° (Dawson et al., Acta Crystallographica E, 2002; COD 2201249). The relaxed volume is 114.5% larger. In the measured cell, the relaxed fractional coordinates put the farthest atom 0.77 Å from its measured place."], "notes_on_the_results": {"notes": ["Relaxed TiCl₄: space group P2_1/c, 20 atoms in the primitive cell, 63.56 Å³ per atom, 0.99 g/cm³", "Neighbours: Ti has 4 Cl at 2.19 Å [TiCl₄ tetrahedron]. Cl1 has 1 Ti at 2.19 Å. Cl2 has 1 Ti at 2.19 Å. Cl3 has 1 Ti at 2.19 Å. Cl4 has 1 Ti at 2.19 Å.", "The strongest bonds, judged by their lengths, form separate TiCl₄ groups, and the shortest contact between those is Cl–Cl at 5.03 Å.", "DFT ends in this structure from a learned potential's guess, which lay near the starting structure.", "Formation energy: −1.653 eV per atom, from hcp Ti (space group P6_3/mmc) and Cl₂ molecules.", "Magnetism: no moments survive from a start with parallel spins.", "Band gap (revPBE): 3.56 eV, direct, at the zone-boundary point k = (0.5, 0, 0). The conduction bands are as low at the zone-boundary point k = (0, 0.5, 0.5), to within 0.01 eV. Here k is in the reciprocal axes of the conventional cell."], "on_the_method": {"caveats": ["Its layers, chains or molecules are all but unbound in this functional, so its volume probably depends on where the relaxation stopped."]}}, "run_times": {"this_calculation": ["revPBE single point (20 atoms, 18 k-points, spin-polarised): 13 s on 4 vCPUs (AMD EPYC).", "revPBE relaxation, 3 runs (20 atoms): from 6 s (12 k-points, 2 steps) to 31 s (18 k-points, 19 steps) on 16 vCPUs (AMD EPYC), summing to 50 s.", "revPBE single point with band energies, 2 runs (20 atoms, 12 k-points): 8 s (bands at 21 k-points) and 9 s (bands at 33 k-points) on 16 vCPUs (AMD EPYC).", "Together these used 19 vCPU-minutes."]}}